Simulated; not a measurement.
{"formula": "Ag2Cr3SbS8", "space_group": "R-3m", "property": "lattice thermal conductivity", "of": {"temperature_K": 600}, "method": {"name": "the phonons' Boltzmann equation with three-phonon, four-phonon and isotope scattering but none by electrons or spins, and wave-like tunnelling between branches, on forces from r²SCAN", "program": "The DFT code, phono3py 4.13 and FourPhonon 1.3, with our own scripts for the force constants", "known_error": "In our test of r²SCAN near 300 K on 44 crystals that are bonded in three dimensions, it lay typically 13% above single crystals' measured values and 50% above polycrystals', and one in ten was off by a factor of 2. None of those was a metal or a magnet, or held hydrogen."}, "notes": ["The crystal is taken as perfectly ordered, and any mixing of its elements on one kind of site, as in a solid solution, would usually lower the conductivity, and greatly if their masses differ widely.", "The conductivity is a mean over directions, for the perfect lattice as it is at 0 K, whether or not that survives to this temperature.", "The force constants were fitted to the forces in 46 randomly displaced supercells, without the long-range forces of Born charges, which need a gap.", "The forces are those of the antiferromagnetic state that was calculated, at 0 K. Heat that the spins carry is left out, and so is their scattering of phonons. That scattering would lower the lattice's part, above all where the spins are disordered.", "In r²SCAN the crystal has no gap, or one of under 0.1 eV. Heat that electrons carry, which is most of a good metal's, is left out, and so is their scattering of phonons. In our test, InAs, InSb and black phosphorus, whose calculated gaps are under 0.1 eV, came within 13% of their measured conductivities. Cu, TiC and θ-TaN came within 15% of the lattice's part in published calculations that have that scattering, but W was 4 times as high. Al was about 2 to 3.5 times as high as published even without it. TiN, HfN, TaC and NbC, which were checked for their high values, were 4 to 9 times as high as published lattice parts.", "The strongest bonds set the cubic forces' share, which says little of a loosely held atom.", "The carriers' medians are weighted by the heat that each mode carries, and that of the free path needn't be the product of the other two. These medians follow whichever modes still carry the heat, so more scattering can raise them.", "Branches are counted from the lowest at each wavevector.", "The phonons' mesh has 729 wavevectors, and a listed mode's share of the heat is that of all its equivalent wavevectors together. The modes nearest Γ also stand for the longer waves that the mesh misses, so their shares, and those of the lowest frequencies, depend on the mesh. The four-phonon rates are sampled at random, so the lifetime and share of a mode that is scattered mostly that way can be far off.", "Tunnelling between branches is in the conductivity, and is left out of the shares of the heat and of the medians.", "An element's sites are numbered in the order in which the structure lists them.", "The heat capacity and the diffusivity too are the vibrations' alone.", "The supercells' electrons are smeared by 0.2 eV, which weakens any anomaly that comes from the Fermi surface.", "Wavevectors q are in the reciprocal axes of the conventional cell.", "The values leave out spin–orbit coupling.", "The remaining notes are on the crystal's structure and ground state.", "r²SCAN can choose the wrong magnetic order, or give one to a crystal that really has none."], "caution": "The crystal's structure or ground state is in some doubt; see the notes after the results.", "values": {"conductivity_W_per_m_K": 2.1, "conductivity_by_axis_W_per_m_K": {"a": 2.2, "b": 2.2, "c": 2.0}, "isotopically_pure_conductivity_W_per_m_K": 2.2, "conductivity_in_100_nm_grains_W_per_m_K": 1.6, "conductivity_by_axis_within_one_100_nm_grain_W_per_m_K": {"a": 1.7, "b": 1.7, "c": 1.4}, "frequency_below_which_heat_is_carried_in_100_nm_grains_cm-1": {"50%": 55, "90%": 202}, "percent_of_heat_by_the_lowest_three_branches_in_100_nm_grains": 57, "lattice_thermal_diffusivity_mm2_per_s": 1.0, "isochoric_heat_capacity_MJ_per_m3_K": 2.05, "heat_carriers": {"median_free_path_nm": 21, "median_speed_km_per_s": 2.4, "median_lifetime_ps": 9.3, "percent_of_heat_capacity_that_carries_half_the_heat": 0.68}, "frequency_below_which_heat_is_carried_cm-1": {"50%": 43, "90%": 164}, "percent_of_heat_by_frequency_cm-1": {"0 to 25": 23, "25 to 50": 36, "50 to 75": 10, "75 to 100": 3, "100 to 125": 11, "125 to 150": 6, "150 to 175": 3, "175 to 200": 2, "200 to 225": 2, "225 to 250": 2, "over 250": 3}, "percent_of_heat_by_branch": {"1": 23, "2": 28, "3": 17, "4": 0, "5": 1, "6": 1, "7 to 42": 30}, "modes_that_carry_the_most_heat": [{"branch": 3, "at": "q = (1/9, 0, 0)", "equivalent_wavevectors": 6, "frequency_cm-1": 30, "speed_km_per_s": 4.9, "lifetime_ps": 22, "percent_of_heat": 5.7}, {"branch": 2, "at": "q = (1/9, 0, 0)", "equivalent_wavevectors": 6, "frequency_cm-1": 15, "speed_km_per_s": 2.6, "lifetime_ps": 75, "percent_of_heat": 5.5}, {"branch": 1, "at": "q = (1/9, 0, 0)", "equivalent_wavevectors": 6, "frequency_cm-1": 15, "speed_km_per_s": 2.6, "lifetime_ps": 67, "percent_of_heat": 5.0}, {"branch": 3, "at": "q = (0, 0, 1/3)", "equivalent_wavevectors": 2, "frequency_cm-1": 35, "speed_km_per_s": 5.6, "lifetime_ps": 22, "percent_of_heat": 2.9}, {"branch": 2, "at": "q = (1/9, 0, 1/3)", "equivalent_wavevectors": 6, "frequency_cm-1": 24, "speed_km_per_s": 2.8, "lifetime_ps": 36, "percent_of_heat": 2.8}, {"branch": 3, "at": "q = (0, 1/9, 1/3)", "equivalent_wavevectors": 6, "frequency_cm-1": 43, "speed_km_per_s": 4.8, "lifetime_ps": 12, "percent_of_heat": 2.8}, {"branch": 1, "at": "q = (0, 1/9, 1/3)", "equivalent_wavevectors": 6, "frequency_cm-1": 24, "speed_km_per_s": 2.7, "lifetime_ps": 36, "percent_of_heat": 2.6}, {"branch": 2, "at": "q = (0, 1/9, 1/3)", "equivalent_wavevectors": 6, "frequency_cm-1": 24, "speed_km_per_s": 2.6, "lifetime_ps": 29, "percent_of_heat": 1.9}], "heat_capacity_weighted_anharmonic_linewidth_percent_of_frequency": 2.7, "cubic_forces_at_classical_thermal_displacements_percent_of_harmonic": 24, "four_phonon_percent_of_heat_carrying_phonons_scattering": 17, "tunnelling_percent_of_conductivity": 10}, "structure": {"cell": {"a": 7.252, "c": 18.098}, "sites": [["Ag", "6c", 0, 0, 0.3672], ["Cr", "9d", 0.5, 0, 0.5], ["Sb", "3a", 0, 0, 0], ["S", "6c", 0, 0, 0.2333], ["S", "18h", 0.1538, 0.8462, 0.0916]], "relaxed_in": "r²SCAN", "starting_structure": "a guess, made by putting other elements into another crystal's structure, and relaxing or resizing it with learned potentials"}, "ground_state": {"method": "r²SCAN", "program": "dft", "energy_above_hull_meV_per_atom": 0, "magnetic_order": "antiferromagnetic"}, "notes_on_the_results": {"notes": ["The conductivity would be 21% higher without four-phonon scattering, and 1% higher in the relaxation-time approximation.", "Our own correction for the longest sound waves, which phono3py's mesh samples poorly, gives 13% of the conductivity.", "The grains' walls are taken to scatter every phonon. The conductivity in grains includes 0.22 W/(m K) of tunnelling, which was calculated again with the walls' scattering added to the modes' widths. The values by axis within one grain include tunnelling.", "Tunnelling isn't calculated again for the mean values without four-phonon scattering and with one isotope of each element, but is held at 0.22 W/(m K).", "By the fitted force constants, the lowest optical mode at Γ is 76 cm⁻¹, moving the atoms mostly perpendicular to c, with 97% of its kinetic energy on Ag; and the lowest mode of the waves that double the cell, at q = (1/2, 0, 1/2), is 47 cm⁻¹, moving the atoms mostly perpendicular to c, with 44% of its kinetic energy on Ag, 23% on Sb, 22% on S (18% on S2) and 11% on Cr. A mode can be low because its atoms are heavy, so these shares needn't show which atom is held most loosely.", "A separate calculation of its harmonic spectrum, by frozen waves, found no imaginary mode at its own wavevectors.", "The remaining notes are on the crystal's structure and ground state.", "The ground state's band edges weren't searched for again with spin–orbit coupling, so its gap with that may be too wide.", "Calculated moments can open a gap as narrow as this crystal's in one that is really a metal, as r²SCAN's do in TaSe₂, though a real gap may also be wider."]}, "run_times": {"this_property": ["Drawing of randomly displaced supercells: 2 s on 4 vCPUs (AMD EPYC).", "r²SCAN single point, 50 runs (spin-polarised): from 45 s (84 atoms, 2×2×2 k-mesh) to 5.5 min (140 atoms, 16 k-points) on 16 vCPUs (AMD EPYC), summing to 1.9 h.", "phono3py and FourPhonon, phonon Boltzmann transport with three-phonon scattering and randomly sampled four-phonon processes, after a fit of force constants to given forces (14 atoms, 729 three-phonon q-points): 5.9 min on 16 vCPUs (AMD EPYC).", "Together these used 31 vCPU-hours."]}}